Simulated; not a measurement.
{"formula": "CsBr", "space_group": "Fm-3m", "property": "Seebeck coefficient against doping and temperature", "of": {"carriers": "holes"}, "method": {"name": "Boltzmann equation at a constant relaxation time, on HSE06's bands with spin–orbit coupling, as our own script fitted them to its levels and r²SCAN's", "program": "The DFT code and BoltzTraP2 26.3.1", "known_error": "In our only tests with gaps over 1 eV in r²SCAN, on three oxides and TiCoSb, whose gaps reach 2.2 eV, it fell short of all 14 measured coefficients, typically by a third."}, "notes": ["BoltzTraP2 interpolated the bands from 81 k-points that symmetry leaves distinct, and misses further points near the edges by about 1 meV.", "Each mass is that of one parabolic band with as many holes and the same conductivity or Seebeck coefficient.", "While one sign of carrier conducts, the coefficient depends on how the relaxation time changes with energy, and not on its length. The second set of values has scattering in proportion to the density of states, which in doped crystals missed measurements by more, nearly always falling short, and sometimes had the wrong sign.", "Doping only moves the Fermi level in the static crystal's bands, which is crude at 10²¹ per cm³. Phonon drag and polarons are left out, and whether the crystal can be so doped or so heated isn't calculated.", "The remaining notes are on the crystal's structure and ground state.", "The gap of a halide in r²SCAN+rVV10 is typically 25 to 35% too narrow, by our tests."], "caution": "Some of these results are doubtful; see the notes after them.", "structure": {"cell": {"a": 7.223}, "sites": [["Cs", "4a", 0, 0, 0], ["Br", "4b", 0.5, 0.5, 0.5]], "relaxed_in": "r²SCAN+rVV10", "starting_structure": "a calculated one from the Materials Project"}, "values": {"net_doping_per_cm3": [1e+18, 1e+19, 1e+20, 1e+21], "seebeck_coefficient_microvolt_per_K": {"300 K": [755, 556, 358, 165], "600 K": [824, 626, 428, 232], "900 K": [862, 664, 465, 268]}, "seebeck_coefficient_with_scattering_by_density_of_states_microvolt_per_K": {"300 K": [718, 520, 323, 135], "600 K": [787, 589, 391, 194], "900 K": [830, 631, 433, 236]}, "conductivity_over_relaxation_time_1e18_per_ohm_m_s": {"300 K": [0.013, 0.13, 1.3, 12], "600 K": [0.0096, 0.096, 0.95, 9.0], "900 K": [0.0073, 0.073, 0.73, 7.0]}, "fermi_level_below_the_valence_band_top_eV": {"300 K": [-0.17, -0.11, -0.05, 0.02], "600 K": [-0.39, -0.27, -0.15, -0.03], "900 K": [-0.64, -0.46, -0.28, -0.09]}, "conductivity_mass_in_electron_masses": {"300 K": [2.2, 2.2, 2.2, 2.3], "600 K": [2.9, 2.9, 3.0, 3.1], "900 K": [3.8, 3.8, 3.9, 4.0]}, "seebeck_mass_in_electron_masses": {"300 K": [7.6, 7.6, 7.5, 7.0], "600 K": [6.5, 6.5, 6.5, 6.3], "900 K": [5.8, 5.8, 5.8, 5.6]}, "highest_power_factor_over_relaxation_time_1e10_W_per_m_K2_s": {"300 K": 33, "600 K": 48, "900 K": 50}, "doping_at_that_power_factor_per_cm3": {"300 K": 9e+20, "600 K": 1e+21, "900 K": 1e+21}, "seebeck_coefficient_at_that_power_factor_microvolt_per_K": {"300 K": 174, "600 K": 232, "900 K": 268}, "gap_of_these_bands_eV": 5.39}, "ground_state": {"method": "r²SCAN+rVV10", "program": "dft", "energy_above_hull_meV_per_atom": 42, "magnetic_order": "none"}, "notes_on_the_results": {"notes": ["The bands are r²SCAN's, corrected by a fit to HSE06's own levels at 56 k-points. Near the edges the fit misses a point that is left out of it by about 1 meV, on average.", "The bands have a gap of 5.39 eV, against a gap of 4.84 eV in r²SCAN with spin–orbit coupling.", "Within 0.3 eV of their top, the valence bands have maxima at X (3 valleys), at Γ (one valley, shared by 2 bands) and at X (3 valleys, 0.18 eV lower). Valleys with a barrier of under 15 meV between them count as one.", "The highest power factor is sought among the dopings of 10¹⁷ to 10²¹ per cm³ that give the coefficient the carriers' own sign, and leave the Fermi level within 0.5 eV of the gap. At 600 and 900 K it is still rising at one of those limits.", "The remaining notes are on the crystal's structure and ground state.", "The crystal lies 42 meV per atom above another structure of this formula, a measured one (COD 9008788) in space group Pm-3m."]}, "run_times": {"this_property": ["r²SCAN single point, 2 runs (2 atoms): 5 s (5×5×5 k-mesh) and 5 s (432 k-points) on 4 vCPUs (AMD EPYC).", "r²SCAN single point with band energies, 2 runs (2 atoms, 5×5×5 k-mesh): 3 s (bands at 5 k-points) and 8 s (bands at 29 k-points) on 4 vCPUs (AMD EPYC).", "r²SCAN+SOC single point with band energies, 5 runs (2 atoms, 5×5×5 k-mesh): from 4 s (bands at 4 k-points) to 17 s (bands at 71 k-points) on 4 vCPUs (Intel Xeon), summing to 52 s.", "Gaussian-process model of a hybrid's correction to the bands, 3 runs: 1 to 2 s each on 4 vCPUs (AMD EPYC), summing to 4 s.", "HSE06+SOC single point with band energies, 2 runs (2 atoms, 4×4×4 k-mesh, light settings): 12 s (bands at 28 k-points) and 16 s (bands at 20 k-points) on 16 vCPUs (Intel Xeon).", "BoltzTraP2, band interpolation and Boltzmann transport (2 atoms, 4 bands, 81 irreducible k-points): 5 s on 4 vCPUs (AMD EPYC).", "BoltzTraP2, band interpolation and search for valleys (2 atoms, 4 bands, 81 irreducible k-points): 3 s on 4 vCPUs (AMD EPYC).", "Together these used 13 vCPU-minutes."]}}